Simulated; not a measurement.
{"formula": "PrPdCd", "space_group": "P-62m", "property": "optical response and colour of a metal", "method": {"name": "r²SCAN", "program": "our DFT code", "known_error": "In our tests on 21 metals, its reflectance near 633 nm missed the measured one by 4 percentage points in the median, but by 19 to 28 in copper, TiN and AuAl₂, and in an earlier test by 38 in VN."}, "notes": ["The spectrum is that of independent particles, without local fields or spin–orbit coupling. The free electrons' damping isn't calculated, but taken as 0.1 eV. The transitions between bands are smeared by 0.1 eV, and their lifetimes, which would smooth peaks and dips, are left out.", "A reflectance is a flat surface's at normal incidence, and the colour is that of its mirror reflection in daylight. They and ε are means over polarisations. The film is free-standing and has that mean ε, and the sunlight is AM1.5G. The sphere is far smaller than the wavelength, and a value for a range is a mean over photon energy. The dip is the lowest clear local minimum from 390 to 750 nm, and its place is only rough.", "The 4f electrons of Pr are held in the core, so every transition from or to them is missing.", "The lowest plasmon is taken as the first energy at which ε₁ rises through zero with an ε₂ under 2, or under 5 if that zero is sharp. The strongest peak of energy loss can lie far higher. Over 8 eV ε₁ often grazes zero, so the plasmon can be many eV wide, and another zero could have counted. Its energy hasn't been tested against measurement.", "The remaining notes are on the crystal's structure and ground state.", "Pr is calculated as trivalent, with its 4f electrons held in the core, so their moment and levels are left out. Its PAW file is pslibrary's, regenerated with an added f projector that was set by agreement with VASP."], "values": {"unscreened_plasma_energy_of_free_electrons_eV": 3.39, "least_unscreened_plasma_energy_over_polarisations_eV": 2.94, "polarisation_of_plasmon_and_onset": "along c", "lowest_plasmon_eV": 10.47, "interband_onset_eV": null, "reflectance_percent": {"450 nm": 44, "550 nm": 54, "633 nm": 55, "650 nm": 55}, "permittivity_at_633_nm": {"ε1": -3.7, "ε2": 16}, "dip_in_reflectance": {"wavelength_nm": 460, "reflectance_percent": 44}, "interband_ε2": {"0.5 eV": 97, "0.75 eV": 55, "1 eV": 35, "1.25 eV": 19, "1.5 eV": 17, "2 eV": 16, "3 eV": 12, "5 eV": 6.4}, "plasmonic_quality_−ε1/ε2_at_633_nm": 0.23, "colour_CIELAB": {"L*": 78, "a*": 0, "b*": 8, "C*": 8}, "sunlight_absorbed_by_an_opaque_piece_percent": 40, "daylight_through_a_10_nm_film_percent": 32, "width_of_hyperbolic_range_eV": 0.0, "absorption_of_a_small_sphere_in_water_um2_per_um3": {"400 to 700 nm": 20, "700 to 1350 nm": 6.5}, "mean_interband_ε2_from_800_to_2500_nm": 39}, "structure": {"cell": {"a": 7.726, "c": 4.051}, "sites": [["Pr", "3f", 0.4082, 0, 0], ["Pd", "1a", 0, 0, 0], ["Pd", "2d", "1/3", "2/3", 0.5], ["Cd", "3g", 0.7504, 0, 0.5]], "relaxed_in": "r²SCAN", "starting_structure": "a measured one from the Crystallography Open Database"}, "ground_state": {"method": "r²SCAN", "program": "our DFT code", "energy_above_hull_meV_per_atom": 0, "magnetic_order_without_4f_moments": "none"}, "notes_on_the_results": {"notes": ["The free electrons' plasma energy is 3.39 eV (2.9 across c and 4.1 along c). The plasmon is given for light polarised along c, where the crystal conducts best. That polarisation's ε₁ first rises through zero at 2.53 eV, but with an ε₂ of 9.3 that is too damped to count as a plasmon. The lowest zero that is sharp, or has little loss, is the plasmon at 10.47 eV.", "For light polarised along c, the ε₂ of the transitions between bands is already over 1 at 0.3 eV, the lowest energy that is looked at, so no onset is given. A clear window, in which it stays under 1 just above the plasmon, is looked for only where the plasmon lies under 5 eV.", "At 633 nm, depending on the polarisation, it reflects 54% across c and 59% along c, a contrast of 5 points.", "The absorption of a small sphere of it in water has no strong, clear peak between 0.5 and 5 eV, but rises to 76 μm² per μm³ by 5 eV. The sphere's plasmon needs ε₁ near −3.5 and a small ε₂.", "From 2.54 eV to 3.02 eV, ε₁ is negative for one polarisation and positive for another. But to count as hyperbolic it has to be larger in size than ε₂ in both, and no such range is 0.05 eV wide. Within that stretch it comes nearest at 2.63 eV, where ε is −1.8 + 11i across c and 1.5 + 9.2i along c."]}, "run_times": {"this_property": ["Our DFT code, r²SCAN single point with independent-particle optics (9 atoms, 396 k-points, 89 empty bands): 82 min on 4 vCPUs (AMD EPYC)."]}}